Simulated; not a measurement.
{"material": "amorphous In₇₁Ga₁₉Si₁₀ oxide", "nominal_atomic_percent": {"Ga": 7.45, "In": 27.84, "O": 60.78, "Si": 3.92}, "how_its_cells_were_made": "The learned potential PET-MAD-S 1.6 cooled 6 melts of about 100 atoms (starting temperature 3000 to 3600 K) at 65 to 80 K/ps, with its pressure corrected to DFT's, to 45% of their starting temperature, and then to 300 K in a few ps. VASP, in r²SCAN+rVV10 without spin, then relaxed each glass's atoms and volume at 0 K. Springs kept the hot anions from pairing. So fast a quench leaves more disorder than a real glass has, and the composition may really crystallise or unmix.", "cell": "Number 4 of 6. One cell's values scatter about the glass's.", "atoms_in_the_cell": {"Ga": 8, "In": 28, "O": 62, "Si": 4}, "structure": {"method": "A learned potential's quench, last relaxed in r²SCAN+rVV10 by our DFT code.", "cubic_cell_side_angstrom": 10.966, "positions_angstrom": {"Ga": [[10.27, 0.47, 9.16], [10.53, 6.32, 7.0], [0.07, 1.4, 6.09], [5.02, 0.66, 3.05], [10.9, 9.09, 1.18], [2.85, 10.73, 5.11], [8.78, 10.31, 6.33], [4.82, 9.66, 0.52]], "In": [[0.09, 2.92, 1.32], [1.36, 7.26, 4.76], [2.25, 5.6, 7.67], [5.6, 0.8, 6.23], [0.74, 9.35, 7.17], [2.17, 8.61, 9.99], [3.69, 0.57, 8.56], [3.18, 2.87, 5.13], [10.42, 6.19, 1.66], [4.34, 6.16, 10.53], [5.96, 8.82, 4.5], [7.95, 9.05, 1.58], [6.49, 5.94, 2.6], [7.22, 6.57, 7.59], [10.48, 4.05, 4.36], [9.79, 8.14, 9.5], [9.03, 7.57, 4.51], [4.47, 5.93, 5.18], [1.72, 0.51, 0.15], [2.94, 3.32, 10.79], [8.46, 1.27, 0.54], [5.07, 3.84, 8.25], [7.07, 10.11, 9.02], [3.14, 8.5, 2.54], [4.18, 8.47, 7.31], [7.5, 5.13, 10.68], [8.08, 2.31, 8.0], [8.34, 1.34, 3.82]], "O": [[1.24, 0.01, 6.01], [5.76, 4.0, 2.4], [5.59, 1.87, 8.29], [3.17, 4.63, 3.85], [3.52, 1.22, 6.49], [3.57, 10.54, 10.5], [10.09, 5.97, 3.78], [2.03, 2.21, 1.31], [9.76, 2.62, 2.84], [0.15, 4.89, 8.28], [1.9, 6.75, 2.8], [3.43, 1.1, 3.88], [5.25, 10.1, 8.16], [8.43, 5.69, 1.5], [4.73, 7.24, 3.56], [6.44, 0.31, 4.23], [5.48, 1.49, 1.52], [9.66, 0.49, 5.18], [7.41, 3.04, 0.58], [7.51, 0.49, 7.03], [0.64, 10.19, 9.71], [6.11, 5.52, 9.04], [1.55, 9.83, 1.46], [5.68, 7.33, 6.38], [3.79, 4.41, 6.57], [8.3, 0.09, 2.16], [2.92, 7.08, 6.2], [3.03, 5.1, 1.08], [7.83, 8.24, 8.69], [10.85, 4.56, 0.01], [8.31, 3.16, 4.96], [9.38, 9.48, 0.11], [7.87, 9.0, 5.5], [6.56, 9.69, 0.09], [8.34, 0.73, 9.52], [6.05, 6.42, 0.61], [9.9, 8.28, 2.49], [10.51, 1.36, 10.93], [0.82, 5.51, 5.89], [3.71, 8.09, 0.53], [3.29, 4.64, 9.22], [2.6, 9.64, 8.04], [5.62, 2.74, 5.19], [7.31, 7.86, 3.16], [2.31, 1.8, 9.49], [3.36, 7.2, 8.94], [0.86, 4.5, 2.54], [5.03, 3.51, 10.8], [0.41, 7.57, 0.14], [8.84, 6.24, 6.39], [8.88, 3.66, 9.39], [9.8, 9.97, 7.86], [4.52, 9.88, 5.58], [9.17, 6.1, 9.61], [2.23, 9.15, 4.26], [7.02, 3.96, 7.05], [0.42, 7.52, 8.22], [6.5, 5.24, 4.74], [0.92, 2.76, 5.21], [4.8, 9.88, 2.39], [10.72, 8.14, 5.71], [10.23, 1.72, 7.74]], "Si": [[2.35, 5.17, 2.55], [6.85, 3.78, 5.4], [5.86, 3.02, 1.15], [10.11, 4.73, 9.53]]}}, "density": {"method": "The volume that VASP's r²SCAN+rVV10 gave after the learned potential's quench.", "known_error": "It was 4% from the measured density (root mean square) in 45 oxide glasses and dense films.", "g_per_cm3": 6.14}, "thermal_conductivity": {"method": "Calculated by the harmonic theory of Allen and Feldman, in r²SCAN+rVV10 without spin, by our plane-wave PAW DFT code. That relaxed the cell's atoms again at its volume, to 0.003 eV/Å, and found its force constants by perturbation theory, at 500 eV and Γ. They were interpolated to 4×4×4 wavevectors, with the long-ranged forces of the Born charges. A mode's diffusivity sums its couplings to the others by the heat flux, and we gave that sum's delta function a Gaussian's standard deviation of 1 meV, which is four spacings of the lower half of the modes. The modes have Bose–Einstein statistics, and the structure is frozen at every temperature. Anharmonicity, the long free paths of sound waves, any electrons' heat and a film's interfaces are left out.", "known_error": "It usually reads low, and it failed its check on films. For about 55 bulk oxide glasses at room temperature, it gave a median 0.8 of the measured value, and 0.65 to 1.1 for eight in ten. About a quarter of those were measured as diffusivities, which we multiplied by our own heat capacities. For 19 oxide and nitride films the median was 0.8 too, but that range was 0.5 to 1.6, and it predicted the changes between one laboratory's films no better than assuming none. In–Zn and In–Ga–Zn oxides read 0.45 to 0.75, and no oxide of Hf or Zr could be checked. Other temperatures are nearly unchecked, and the cold values can be much lower still, as Si₃N₄'s was at 100 K.", "at_300_k_w_per_m_k": 0.744, "along_x_y_and_z_at_300_k_w_per_m_k": [0.734, 0.728, 0.771], "by_temperature_w_per_m_k": {"100 K": 0.433, "150 K": 0.561, "200 K": 0.647, "250 K": 0.704, "300 K": 0.744, "400 K": 0.792, "500 K": 0.818, "600 K": 0.833}}, "dielectric_response": {"method": "Perturbation theory in r²SCAN+rVV10 by our DFT code, on a shifted 2×2×2 mesh, with the ions' part from the harmonic modes at Γ. One soft mode can dominate that part in a cell.", "known_error": "These weren't themselves checked against measurements. In 356 oxide cells both constants were a median 2% above those of a method in VASP, whose static constant erred by about 25% against measured oxides. That one was 1.6 to 1.8 times too high for five of nine films with much La or Zr, and only 0.4 to 0.6 of the four highest measured constants, those of Nb₂O₅, SrTa₂O₆, LaLuO₃ and a bismuth borate.", "electronic_dielectric_constant": 4.02, "static_dielectric_constant": 17.3, "mean_born_charges_e": {"Ga": 2.86, "In": 3.27, "O": -2.06, "Si": 3.26}}, "run_times": ["r²SCAN+rVV10 relaxation, perturbation theory with a field and Allen–Feldman sums in our DFT code (102 atoms): 671 s on 16 vCPUs (AMD EPYC)."]}